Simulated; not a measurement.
{"title": "GeCl₄(g) → GeCl₃* + Cl*, at the two atoms of the upper terrace's last dimer (bare Si and bare Si) on otherwise H-covered Si(001)-2×1 with rebonded SB steps", "sort": "dissociative adsorption", "process": "epitaxy on Si from the vapour, or its doping, pretreatment or contamination", "equation": "GeCl₄(g) → GeCl₃* + Cl*", "surface": "H-covered Si(001)-2×1 with rebonded SB steps: a strip of the top layer, three dimers long, that repeats every eight surface spacings. The steps cross its dimer rows, and the lower terrace's first atoms are bonded to their edges. Each dangling bond bears H, except at the reacting site. The site is the two atoms of the upper terrace's last dimer (Si and Si), which are bare. What it costs to uncover a site isn't counted. In the equation, * marks a group on the surface.", "molecules": ["germanium tetrachloride"], "series": [{"series": "dissociative adsorption, as the reaction changes (crystal: Si; face: (001)-2×1 with rebonded SB steps; cover of the other sites: H; at the two atoms of the upper terrace's last dimer (bare Si and bare Si))", "what_changes": "the reaction", "here": "GeCl₄(g) → GeCl₃* + Cl*"}, {"series": "dissociative adsorption, as the site changes (reaction: GeCl₄(g) → GeCl₃* + Cl*; crystal: Si; face: (001)-2×1 with rebonded SB steps; cover of the other sites: H)", "what_changes": "the site", "here": "at the two atoms of the upper terrace's last dimer (bare Si and bare Si)"}], "method": {"slab": "The slab has 7 atomic layers, and was built at the bulk's r²SCAN+rVV10 lattice constants. Its lowest two layers are held, as is the underside's ending of H. The top's reconstruction and cover were chosen, and weren't tested against others. For this record DFT relaxed all but the 128 held atoms of the slab's 294 (Si₂₀₄H₉₀), in a periodic cell of 15.37 by 30.75 Å at 90° (4.73 nm²) that is 27.5 Å high.", "dft": "Plane-wave PAW DFT in our DFT code, with a cutoff of 510 eV (around which the plane waves fade out), the single k-point (0.25, 0.25), Gaussian smearing of 0.02 eV and a dipole correction. Each gas is one molecule in a box, at the same cutoff. Structures were converged on r²SCAN+rVV10's own forces, to 0.03 eV/Å unless a doubt says otherwise, by our optimiser, in which a learned potential only chooses the next point. Each energy is then a single point with a search for lower electronic states, magnetic ones included. The values in HSE06-D3(BJ), rev-vdW-DF2 and RPBE are such single points on r²SCAN+rVV10's structures, and not those methods' own minima or saddles. RPBE has no dispersion term, so can put a state that dispersion binds, as it does a large adsorbed molecule, far too high.", "search": "Paths were searched with the potential PET-MAD (PET-MAD-S 1.6, learned from r²SCAN without spin), with D3(BJ) added. From 2 choices of reacting atoms it relaxed 98 poses with the bonds half made, tried to climb from 4 of them to saddles, and drove the bonds from 10 other starts, and found 6 paths, repeats included. One of the lowest paths was then tried in DFT. Each saddle has a negative curvature in DFT, and was followed down on both sides. A lower path, or another reaction altogether, may exist. Any barrier between the gas and the path's start wasn't searched for in DFT.", "clusters": "A value “on a cluster” is the slab's in HSE06-D3(BJ), plus the named method's less HSE06-D3(BJ)'s on H12Cl4GeSi9, which is cut from each structure around the reacting atoms, with H on its 12 cut bonds. A gas is its own cluster. Those runs are our DFT code's, all-electron and scalar-relativistic, with the functionals in x2c-TZVPPall with added diffuse functions, and with no counterpoise correction. Whatever the cluster leaves out, such as most of a molecule's binding by dispersion, stays the hybrid's. As a test of the cut, the change from r²SCAN+rVV10 to HSE06-D3(BJ) in the barrier differs by 0.01 eV between cluster and slab, or 3% of that value.", "zero_point_terms": "They are harmonic, from the vibrations of 11 atoms at and around the reacting bonds, with all the others held. Each is for r²SCAN+rVV10's own states, and needn't suit a method whose value is between others."}, "known_errors": ["This sort of step missed our check against measurements. Against 3 measured activation energies of hydrides' and HCl's sticking on Si(001) and Ge(001), with zero-point terms added and the lowest of our mechanisms for each, r²SCAN+rVV10 was off by 0.33 eV on average (98% of their mean size), and too low in each. On the same structures the error was 0.26 eV (77%) in HSE06-D3(BJ), 0.21 eV (62%) in rev-vdW-DF2, 0.19 eV (57%) in RPBE. An apparent activation energy of sticking is only a rough measure of the saddle's energy from the gas.", "In 94 random steps of this kind, a second search with two to four times the tries found a path more than 0.1 eV lower, or one with no barrier, in 6, where barriers averaged 1.0 eV. Six slower ones hadn't ended, and neither search can find a mechanism that wasn't among its routes.", "On our structures, mostly of non-metals, VASP's single points repeated 133 of r²SCAN+rVV10's barriers to 0.008 eV on average (1% of their mean size), and 159 reaction energies to 0.012 eV (1%). A finer k-mesh moved such values by under 0.01 eV on average (under 1%), and by 0.17 eV at most.", "Energies are electronic ones, extrapolated to no smearing, with no zero-point, thermal or entropy terms and no spin–orbit coupling. They hold for this slab and coverage, and the slab's size wasn't varied for this case."], "reacting_bonds": {"site_and_mechanism": "GeCl₃ goes to a surface Si atom and Cl to the other", "bonds_to_form": ["Ge295–Si3", "Cl296–Si4"], "bonds_to_break": ["Ge295–Cl296"]}, "outcome": "One saddle was found on the path.", "values": [{"quantity": "barrier", "definition": "The energy of the saddle less that of the path's start.", "eV": {"r²SCAN+rVV10": 0.18, "HSE06-D3(BJ)": 0.17, "rev-vdW-DF2": 0.13, "RPBE": 0.17, "ωB97M-V on a cluster": 0.24}, "agreement": "The slab's 3 methods with dispersion span 0.05 eV, or 28% of r²SCAN+rVV10's value.", "zero_point_term_to_add_eV": {"r²SCAN+rVV10": 0.0}}, {"quantity": "saddle's energy from the gas", "definition": "The energy of the saddle less that of the reactants apart. It's negative where the saddle lies below the gas's level.", "eV": {"r²SCAN+rVV10": -0.17, "HSE06-D3(BJ)": -0.35, "rev-vdW-DF2": -0.24, "RPBE": 0.43, "ωB97M-V on a cluster": -0.23}, "agreement": "The slab's 3 methods with dispersion agree on the sign, and span 0.18 eV, or 106% of r²SCAN+rVV10's value. RPBE, without dispersion, has the opposite sign to r²SCAN+rVV10.", "zero_point_term_to_add_eV": {"r²SCAN+rVV10": 0.0}}, {"quantity": "reverse barrier", "definition": "The energy of the saddle less that of the path's end.", "eV": {"r²SCAN+rVV10": 3.01, "HSE06-D3(BJ)": 3.03, "rev-vdW-DF2": 2.83, "RPBE": 2.7, "ωB97M-V on a cluster": 3.15}, "agreement": "The slab's 3 methods with dispersion span 0.20 eV, or 7% of r²SCAN+rVV10's value.", "zero_point_term_to_add_eV": {"r²SCAN+rVV10": -0.03}}, {"quantity": "largest rise", "definition": "Each method's own largest rise from one state to a later one, between the reactants and the products, among the states that it calculated. In r²SCAN+rVV10 it's from the path's start to the saddle.", "eV": {"r²SCAN+rVV10": 0.18, "HSE06-D3(BJ)": 0.17, "rev-vdW-DF2": 0.13, "RPBE": 0.43, "ωB97M-V on a cluster": 0.24}, "agreement": "The slab's 3 methods with dispersion span 0.05 eV, or 28% of r²SCAN+rVV10's value.", "zero_point_term_to_add_eV": {"r²SCAN+rVV10": 0.0}}, {"quantity": "adsorption energy", "definition": "The energy of the path's start less that of the reactants apart. It's negative where the gas binds, before it reacts. Only places near the reacting sites were searched.", "eV": {"r²SCAN+rVV10": -0.36, "HSE06-D3(BJ)": -0.52, "rev-vdW-DF2": -0.37, "RPBE": 0.26, "ωB97M-V on a cluster": -0.48}, "agreement": "The slab's 3 methods with dispersion agree on the sign, and span 0.16 eV, or 44% of r²SCAN+rVV10's value. RPBE, without dispersion, has the opposite sign to r²SCAN+rVV10.", "zero_point_term_to_add_eV": {"r²SCAN+rVV10": 0.0}}, {"quantity": "reaction energy", "definition": "The energy of the path's end less that of the reactants apart. It's negative where the step releases energy. The product is the minimum in which this path ends, and may not be the lowest.", "eV": {"r²SCAN+rVV10": -3.18, "HSE06-D3(BJ)": -3.38, "rev-vdW-DF2": -3.07, "RPBE": -2.26, "ωB97M-V on a cluster": -3.39}, "agreement": "The slab's 3 methods with dispersion agree on the sign, and span 0.31 eV, or 10% of r²SCAN+rVV10's value. RPBE, without dispersion, has the same sign as r²SCAN+rVV10.", "zero_point_term_to_add_eV": {"r²SCAN+rVV10": 0.03}}], "rate_constants": {"about": "log₁₀ of rates in s⁻¹ over one saddle at one site, by harmonic transition-state theory. Each takes its method's energies, and r²SCAN+rVV10's quantum vibrations of the atoms that the zero-point terms cover, with those under 50 cm⁻¹ raised to that. The spread is that of the methods with dispersion. It isn't the whole error, since tunnelling, other paths, anharmonic motion and the other atoms' entropy are left out. None is given where a barrier is too low for the theory, or from a molecule that the method binds by under 3kT. They haven't been checked against measurements, and aren't rates of growth or etching.", "tables": [{"of": "From the gas over the saddle. It's for a free site and an ideal gas at 1 Torr, and holds while adsorbed molecules mostly desorb again. None is given where they would mostly fill the site.", "rates": [{"celsius": 400, "log10_per_second": {"r²SCAN+rVV10": 2.3, "HSE06-D3(BJ)": 3.6, "rev-vdW-DF2": 2.8, "RPBE": -2.3, "ωB97M-V on a cluster": 2.7}, "spread_in_decades": 1.3}, {"celsius": 600, "log10_per_second": {"r²SCAN+rVV10": 2.2, "HSE06-D3(BJ)": 3.2, "rev-vdW-DF2": 2.6, "RPBE": -1.3, "ωB97M-V on a cluster": 2.5}, "spread_in_decades": 1.0}, {"celsius": 800, "log10_per_second": {"r²SCAN+rVV10": 2.2, "HSE06-D3(BJ)": 3.0, "rev-vdW-DF2": 2.5, "RPBE": -0.7, "ωB97M-V on a cluster": 2.5}, "spread_in_decades": 0.8}, {"celsius": 1000, "log10_per_second": {"r²SCAN+rVV10": 2.2, "HSE06-D3(BJ)": 2.9, "rev-vdW-DF2": 2.5, "RPBE": -0.2, "ωB97M-V on a cluster": 2.4}, "spread_in_decades": 0.7}]}, {"of": "From the path's start over the saddle. The molecule can desorb instead, so this doesn't rank gases by how readily they react.", "rates": [{"celsius": 400, "log10_per_second": {"r²SCAN+rVV10": 10.8, "HSE06-D3(BJ)": 10.9, "rev-vdW-DF2": 11.2, "RPBE": null, "ωB97M-V on a cluster": 10.3}, "spread_in_decades": 0.9}, {"celsius": 600, "log10_per_second": {"r²SCAN+rVV10": 11.1, "HSE06-D3(BJ)": 11.2, "rev-vdW-DF2": 11.4, "RPBE": null, "ωB97M-V on a cluster": 10.8}, "spread_in_decades": 0.6}, {"celsius": 800, "log10_per_second": {"r²SCAN+rVV10": 11.3, "HSE06-D3(BJ)": 11.3, "rev-vdW-DF2": 11.6, "RPBE": null, "ωB97M-V on a cluster": 11.0}, "spread_in_decades": 0.6}, {"celsius": 1000, "log10_per_second": {"r²SCAN+rVV10": 11.4, "HSE06-D3(BJ)": 11.5, "rev-vdW-DF2": 11.7, "RPBE": null, "ωB97M-V on a cluster": 11.2}, "spread_in_decades": 0.5}]}, {"of": "Backwards from the path's end over the saddle.", "rates": [{"celsius": 400, "log10_per_second": {"r²SCAN+rVV10": -9.5, "HSE06-D3(BJ)": -9.6, "rev-vdW-DF2": -8.2, "RPBE": -7.2, "ωB97M-V on a cluster": -10.6}, "spread_in_decades": 2.4}, {"celsius": 600, "log10_per_second": {"r²SCAN+rVV10": -4.3, "HSE06-D3(BJ)": -4.5, "rev-vdW-DF2": -3.3, "RPBE": -2.6, "ωB97M-V on a cluster": -5.2}, "spread_in_decades": 1.9}, {"celsius": 800, "log10_per_second": {"r²SCAN+rVV10": -1.1, "HSE06-D3(BJ)": -1.2, "rev-vdW-DF2": -0.3, "RPBE": 0.3, "ωB97M-V on a cluster": -1.8}, "spread_in_decades": 1.5}, {"celsius": 1000, "log10_per_second": {"r²SCAN+rVV10": 1.1, "HSE06-D3(BJ)": 1.0, "rev-vdW-DF2": 1.8, "RPBE": 2.3, "ωB97M-V on a cluster": 0.5}, "spread_in_decades": 1.3}]}]}, "notes": ["HSE06-D3(BJ)'s values, and those on a cluster that build on them, are less sure, since the program warned of the saddle (dispersion reference change)."], "states": {"about": "All of these are r²SCAN+rVV10's, unless a key names another method. An atom's number is its place in the cell, and a bonded neighbour is any atom within about 1.3 times the sum of the covalent radii, which at a saddle can be a mere contact. Energies count from the surface before the step, with any arriving gas far away. An imaginary wavenumber is from DFT's curvature along a direction that the optimiser's model gave, so its size is a lower limit. Bader's charges are left out where their basins were doubtful, and on a slab with covalent bonds between like atoms, where their signs can mislead. Löwdin's are on another scale, and are too positive by the electrons that their orbitals miss, as their mean shows. Atoms' moments are Hirshfeld's. A slab's gap and edges are those of the whole thin slab at its k-points, surface states and underside included, so they aren't the material's own. Those points omit Γ, so they can overstate even the slab's gap, and serve only to compare states. Where a molecule has no bound empty level, its LUMO is a state of its box. The dipole is the whole cell's, and is positive where its positive end is on top.", "in_order": [{"state": "the surface before the step", "is": "a minimum", "bonded_neighbours_Å": {"Si3": "Si4 2.25, Si27 2.40, Si31 2.41", "Si4": "Si3 2.25, Si32 2.42, Si28 2.43"}, "loewdin_charges_e": {"Si3": 0.1, "Si4": -0.06, "mean of all atoms": 0.04}, "moments_muB": {"cell": 0.0, "Si4": -0.17, "Si3": 0.15}, "gap_eV": {"r²SCAN+rVV10": 0.88, "HSE06-D3(BJ)": 1.2}, "band_edges_from_the_vacuum_eV": {"r²SCAN+rVV10": {"highest_filled": -4.82, "lowest_empty": -3.94}, "HSE06-D3(BJ)": {"highest_filled": -4.94, "lowest_empty": -3.75}}, "dipole_e_Å": 0.43}, {"state": "the arriving gas", "is": "a molecule of GeCl₄", "lengths_Å": {"Ge295–Cl296": 2.11}, "bonded_neighbours_Å": {"Ge295": "Cl296 2.11, Cl297 2.11, Cl298 2.11, Cl299 2.11", "Cl296": "Ge295 2.11"}, "loewdin_charges_e": {"Ge295": 1.06, "Cl296": -0.19, "mean of all atoms": 0.06}, "homo_lumo_gap_eV": {"r²SCAN+rVV10": 5.29, "HSE06-D3(BJ)": 6.33}}, {"state": "the path's start", "is": "a minimum", "energy_eV": -0.36, "lengths_Å": {"Ge295–Si3": 4.35, "Cl296–Si4": 4.29, "Ge295–Cl296": 2.11}, "bonded_neighbours_Å": {"Si3": "Si4 2.26, Si27 2.39, Si31 2.42", "Si4": "Si3 2.26, Si32 2.43, Si28 2.43", "Ge295": "Cl296 2.11, Cl299 2.11, Cl297 2.12, Cl298 2.12", "Cl296": "Ge295 2.11"}, "loewdin_charges_e": {"Si3": 0.12, "Si4": -0.08, "Ge295": 1.04, "Cl296": -0.18, "mean of all atoms": 0.04}, "gap_eV": {"r²SCAN+rVV10": 0.86, "HSE06-D3(BJ)": 1.21}, "dipole_e_Å": 0.49}, {"state": "the saddle", "is": "a saddle", "energy_eV": -0.17, "lengths_Å": {"Ge295–Si3": 3.25, "Cl296–Si4": 3.89, "Ge295–Cl296": 2.15}, "angles_deg": {"Cl296–Ge295–Si3": 80, "Ge295–Cl296–Si4": 95}, "imaginary_wavenumber_per_cm": 96, "bonded_neighbours_Å": {"Si3": "Si4 2.29, Si31 2.44, Si27 2.45", "Si4": "Si3 2.29, Si28 2.38, Si32 2.43", "Ge295": "Cl298 2.14, Cl299 2.15, Cl297 2.15, Cl296 2.15", "Cl296": "Ge295 2.15"}, "loewdin_charges_e": {"Si3": -0.1, "Si4": 0.2, "Ge295": 0.98, "Cl296": -0.21, "mean of all atoms": 0.04}, "gap_eV": {"r²SCAN+rVV10": 0.79, "HSE06-D3(BJ)": 1.14}, "dipole_e_Å": -0.06}, {"state": "the path's end", "is": "a minimum", "energy_eV": -3.18, "lengths_Å": {"Ge295–Si3": 2.4, "Cl296–Si4": 2.08, "Ge295–Cl296": 4.26}, "bonded_neighbours_Å": {"Si3": "Ge295 2.40, Si27 2.42, Si4 2.44, Si31 2.45", "Si4": "Cl296 2.08, Si28 2.43, Si3 2.44, Si32 2.46", "Ge295": "Cl299 2.14, Cl298 2.17, Cl297 2.17, Si3 2.40", "Cl296": "Si4 2.08"}, "loewdin_charges_e": {"Si3": 0.02, "Si4": 0.39, "Ge295": 0.78, "Cl296": -0.23, "mean of all atoms": 0.04}, "gap_eV": {"r²SCAN+rVV10": 1.38, "HSE06-D3(BJ)": 1.81}, "dipole_e_Å": -0.12}]}, "structures": {"about": "Positions in Å of the reacting groups and the atoms that hold them, with the vacuum along +z. The slab is periodic in its plane, so two bonded atoms may be printed a cell apart. The minima and saddles are r²SCAN+rVV10's.", "the path's start": "Si3 8.62 15.08 14.48; Si4 10.84 15.07 14.87; Si27 7.73 13.05 13.56; Si28 11.48 13.12 13.57; Si31 7.79 17.26 13.82; Si32 11.42 17.19 13.82; Ge295 6.81 16.00 18.33; Cl296 8.81 16.68 18.28; Cl297 5.58 17.35 17.26; Cl298 6.68 14.09 17.42; Cl299 6.14 15.87 20.33", "the saddle": "Si3 8.35 15.08 14.94; Si4 10.58 15.06 14.44; Si27 7.73 13.13 13.59; Si28 11.50 13.04 13.57; Si31 7.81 17.18 13.82; Si32 11.43 17.24 13.79; Ge295 7.84 15.73 18.08; Cl296 9.63 16.87 17.76; Cl297 6.06 16.50 17.15; Cl298 8.03 13.59 18.13; Cl299 7.44 16.17 20.15", "the path's end": "Si3 8.42 15.07 14.80; Si4 10.86 15.07 14.87; Si27 7.74 13.12 13.54; Si28 11.48 13.12 13.56; Si31 7.80 17.21 13.79; Si32 11.42 17.20 13.78; Ge295 7.32 15.03 16.93; Cl296 11.58 15.09 16.82; Cl297 5.95 16.71 17.08; Cl298 6.07 13.25 17.03; Cl299 8.43 15.04 18.77"}, "run_times": ["relaxations with the learned potential PET-MAD and D3(BJ) (294 atoms): 118 s on 8 vCPUs (AMD EPYC).", "search for the step's paths with the learned potential PET-MAD and D3(BJ) (299 atoms): 3,251 s on 16 vCPUs (AMD EPYC).", "r²SCAN+rVV10 relaxation in our DFT code, with the learned potential PET-MAD choosing the steps, 2 runs (294 atoms): 237 to 289 s each on 16 vCPUs (AMD EPYC).", "a run of our DFT code that needed more memory, 3 runs (294 to 299 atoms): 139 to 251 s each on 16 vCPUs (AMD EPYC).", "r²SCAN+rVV10 single point in our DFT code, with a search for lower electronic states, 6 runs (294 to 299 atoms): 720 to 3,415 s each on 32 vCPUs (AMD EPYC, AMD EPYC 9755, Intel Xeon).", "r²SCAN+rVV10 relaxation of a molecule in our DFT code, with the learned potential PET-MAD choosing the steps (5 atoms): 18 s on 8 vCPUs (AMD EPYC).", "r²SCAN+rVV10 single point of a molecule in our DFT code, with a search for lower electronic states (5 atoms): 20 s on 8 vCPUs (AMD EPYC).", "r²SCAN+rVV10 search for saddles and their ends in our DFT code, with the learned potential PET-MAD choosing the steps (299 atoms): 9,542 s on 32 vCPUs (Intel Xeon).", "r²SCAN+rVV10 relaxation in our DFT code, with the learned potential PET-MAD choosing the steps (299 atoms): 1,430 s on 32 vCPUs (AMD EPYC).", "rev-vdW-DF2 single point of a molecule in our DFT code, with a search for lower electronic states (5 atoms): 14 s on 8 vCPUs (AMD EPYC).", "RPBE single point of a molecule in our DFT code, with a search for lower electronic states (5 atoms): 8 s on 8 vCPUs (AMD EPYC).", "HSE06-D3(BJ) single point of a molecule in our DFT code, with a search for lower electronic states (5 atoms): 18 s on 8 vCPUs (AMD EPYC).", "rev-vdW-DF2 single point in our DFT code, with a search for lower electronic states (294 atoms): 300 s on 32 vCPUs (AMD EPYC).", "RPBE single point in our DFT code, with a search for lower electronic states (294 atoms): 329 s on 32 vCPUs (AMD EPYC).", "HSE06-D3(BJ) single point in our DFT code, with a search for lower electronic states (294 atoms): 73 s on one H200.", "rev-vdW-DF2 single points on 3 structures in our DFT code, with a search for lower electronic states (299 atoms): 1,068 s on 32 vCPUs (Intel Xeon).", "RPBE single points on 3 structures in our DFT code, with a search for lower electronic states (299 atoms): 2,996 s on 16 vCPUs (Intel Xeon).", "HSE06-D3(BJ) single points on 3 structures in our DFT code, with a search for lower electronic states (299 atoms): 7,609 s on 32 vCPUs (Intel Xeon).", "r²SCAN+rVV10 force constants by finite differences in our DFT code, 3 runs (294 to 299 atoms): 1,697 to 8,091 s each on 16 vCPUs (AMD EPYC, Intel Xeon).", "r²SCAN+rVV10 force constants by finite differences in our DFT code (5 atoms): 67 s on 8 vCPUs (AMD EPYC).", "r²SCAN+rVV10 force constants by finite differences in our DFT code (299 atoms): 20,760 s on 32 vCPUs (Intel Xeon).", "single points of a molecule or a capped cluster in HSE06-D3(BJ), ωB97M-V, r²SCAN+rVV10, in a triple-zeta basis, in our DFT code, 5 runs (5 to 26 atoms): 5 to 63 s each on 8 vCPUs (AMD EPYC, AMD EPYC 9755)."]}